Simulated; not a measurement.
{"formula": "CoMnS4", "space_group": "P2_1/c", "property": "magnetic moments under pressure", "method": {"name": "r²SCAN, from cells of slightly less and more volume with the shape and atoms relaxed, at 0 K", "program": "dft", "known_error": "In our tests of r²SCAN on three strongly magnetic metals, the net moment's fall with pressure was within 12% of the measured one in two of them, but three times too small in YFe₂, and in 29 crystals whose d ln m/d ln V was 1 or more, another meta-GGA found no magnetic order in half, and typically differed by a factor of two in the rest."}, "notes": ["The remaining notes are on the crystal's structure and ground state.", "Without a U, r²SCAN can turn an insulating sulfide or selenide with moments into a metal, as r²SCAN did GaV₄S₈ in our tests, though most such metals had no gap in HSE06 either.", "r²SCAN can give a metal moments that are too large, or that the real one lacks, and can choose the wrong order."], "values": {"log_moment_slope_with_log_volume": 3.24, "hydrostatic_bulk_modulus_GPa": 105}, "structure": {"cell": {"a": 6.461, "b": 4.56, "c": 6.512, "beta": 116.78}, "sites": [["Co", "2a", 0, 0, 0], ["Mn", "2d", 0.5, 0, 0.5], ["S", "4e", 0.1936, 0.1962, 0.8124], ["S", "4e", 0.3139, 0.691, 0.1915]], "relaxed_in": "r²SCAN", "starting_structure": "a calculated one from the Alexandria database"}, "ground_state": {"method": "r²SCAN", "program": "dft", "energy_above_hull_meV_per_atom": 112, "magnetic_order": "ferrimagnetic"}, "notes_on_the_results": {"notes": ["With 2% less and more volume (steps of 0.02 in ln V), and the shape and atoms relaxed, in the same magnetic order, the pressure changes by +2.19 and −2.01 GPa, which is a bulk modulus of 105 GPa. Each 1% of volume changes a by 0.32%, b by 0.33% and c by 0.30%, and the angles too.", "The integral of the spin density's size, which is 0.48 μB per atom, changes by −6.65% when squeezed and by +6.32% when stretched, so d ln m/d ln V is 3.24."]}, "run_times": {"this_property": ["r²SCAN relaxation in a fixed cell, 7 runs (12 atoms, 576 k-points, spin-polarised): from 31 s (2 steps) to 66 s (4 steps) on 16 vCPUs (AMD EPYC), summing to 5.3 min."]}}